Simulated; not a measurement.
{"formula": "NiRhSn4", "space_group": "P4/mmm", "property": "optical response and colour of a metal", "method": {"name": "r²SCAN", "program": "dft", "known_error": "In our tests on 21 metals, its reflectance near 633 nm missed the measured one by 4 percentage points in the median, but by 19 to 28 in copper, TiN and AuAl₂, and in an earlier test by 38 in VN."}, "notes": ["The spectrum is that of independent particles, without local fields or spin–orbit coupling. The free electrons' damping isn't calculated, but taken as 0.1 eV. The transitions between bands are smeared by 0.1 eV, and their lifetimes, which would smooth peaks and dips, are left out.", "A reflectance is a flat surface's at normal incidence, and the colour is that of its mirror reflection in daylight. They and ε are means over polarisations. The film is free-standing and has that mean ε, and the sunlight is AM1.5G. The sphere is far smaller than the wavelength, and a value for a range is a mean over photon energy.", "The lowest plasmon is taken as the first energy at which ε₁ rises through zero with an ε₂ under 2, or under 5 if that zero is sharp. The strongest peak of energy loss can lie far higher. Over 8 eV ε₁ often grazes zero, so the plasmon can be many eV wide, and another zero could have counted. Its energy hasn't been tested against measurement."], "structure": {"cell": {"a": 4.445, "c": 6.259}, "sites": [["Ni", "1a", 0, 0, 0], ["Rh", "1d", 0.5, 0.5, 0.5], ["Sn", "4i", 0, 0.5, 0.2446]], "relaxed_in": "r²SCAN", "starting_structure": "a calculated one from the Alexandria database"}, "values": {"unscreened_plasma_energy_of_free_electrons_eV": 5.29, "least_unscreened_plasma_energy_over_polarisations_eV": 4.67, "polarisation_of_plasmon_and_onset": "across c", "lowest_plasmon_eV": 14.89, "interband_onset_eV": null, "reflectance_percent": {"450 nm": 53, "550 nm": 59, "633 nm": 55, "650 nm": 55}, "permittivity_at_633_nm": {"ε1": 2.7, "ε2": 24}, "interband_ε2": {"0.5 eV": 53, "0.75 eV": 27, "1 eV": 21, "1.25 eV": 21, "1.5 eV": 21, "2 eV": 24, "3 eV": 13, "5 eV": 12}, "colour_CIELAB": {"L*": 81, "a*": -4, "b*": 4, "C*": 6}, "sunlight_absorbed_by_an_opaque_piece_percent": 40, "daylight_through_a_10_nm_film_percent": 18, "width_of_hyperbolic_range_eV": 0.0, "absorption_of_a_small_sphere_in_water_um2_per_um3": {"400 to 700 nm": 15, "700 to 1350 nm": 6.0}, "mean_interband_ε2_from_800_to_2500_nm": 26}, "ground_state": {"method": "r²SCAN", "program": "dft", "energy_above_hull_meV_per_atom": 0, "magnetic_order": "none"}, "notes_on_the_results": {"notes": ["The free electrons' plasma energy is 5.29 eV (5.6 across c and 4.7 along c). The plasmon is given for light polarised across c, where the crystal conducts best. That polarisation's ε₁ first rises through zero at 1.30 eV, but with an ε₂ of 22 that is too damped to count as a plasmon. The lowest zero that is sharp, or has little loss, is the plasmon at 14.89 eV.", "Up to 8 eV, the mean ε₂ of the transitions between bands has local peaks of 26 at 2.1 eV and 15 at 4.1 eV. For light polarised across c, the ε₂ of the transitions between bands is already over 1 at 0.3 eV, the lowest energy that is looked at, so no onset is given. A clear window, in which it stays under 1 just above the plasmon, is looked for only where the plasmon lies under 5 eV.", "At 633 nm, by axis, ε is −0.54 + 25i across c and 9.2 + 22i along c. Depending on the polarisation, it reflects 58% across c and 51% along c, a contrast of 7 points.", "The absorption of a small sphere of it in water has no strong, clear peak between 0.5 and 5 eV, but rises to 44 μm² per μm³ by 5 eV. The sphere's plasmon needs ε₁ near −3.5 and a small ε₂.", "From 1.88 eV to 2.15 eV, ε₁ is negative for one polarisation and positive for another, and that is the widest of several such stretches. But to count as hyperbolic it has to be larger in size than ε₂ in both, and no such range is 0.05 eV wide. Within that stretch it comes nearest at 2.12 eV, where ε is −2.0 + 24i across c and 2.2 + 29i along c."]}, "run_times": {"this_property": ["r²SCAN single point with independent-particle optics (6 atoms, 490 k-points, 245-point k-mesh for the optics, 93 bands, k·p interpolation between the k-points): 49 s on 4 vCPUs (AMD EPYC)."]}}